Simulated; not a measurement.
{"formula": "Zr3Co2Zn3", "space_group": "P-62m", "property": "orbital make-up of the electronic states", "method": {"name": "r²SCAN, with Löwdin's projections of the states", "program": "our DFT code", "known_error": "In our tests on 61 crystals, our DFT code and VASP agreed within 0.05 eV on a centre and 1 point on a share nine times in ten, but another choice of orbitals often changes a share by 10 to 60% of itself, and typically moves a centre by 0.1 eV, or by 0.3 for an early metal's d and 0.7 for a metal's p."}, "notes": ["Our DFT code projects the states on free atoms' orbitals, made orthogonal by Löwdin's method, and our own script averages over energy, so counts and shares are approximate.", "A shell's centre is the mean energy of the middle 80% of its filled states, over all its element's atoms, and its marks are the means around their 10% and 90% points. Its count includes its share of the bonds, so a formally empty shell has one too.", "In our tests against measurement (in arXiv:1505.05245 and arXiv:2007.11150), r²SCAN put the d states of Zn and Cd 1.6 to 3.2 eV too high.", "Energies are from the Fermi level, and states are counted down to −12 eV, or −17 for Zr 4d and Zn 3d. A shell may have gaps between its marks, so its centre is a mean and needn't be a level. Weight in a distant band can pull a mark far out, and the centre too.", "Densities of states are of both spins, and are converged to about 5%, except beside narrow peaks and in dips. Those at the Fermi level are averaged over about 0.1 eV, so beside a steep edge they take in its tail.", "The rest of the states lies in shells that aren't named, such as most elements' outer s, or in no orbital, as between the atoms. Most metals' empty p shells aren't projected on, so their neighbours' counts and shares take in part of that weight.", "The remaining notes are on the crystal's structure and ground state.", "r²SCAN puts the magnetic metals Cr, Fe and Co too low in energy beside many of their compounds, so one that has been made can seem unstable, most of all where that element is among its competing phases.", "r²SCAN can give a metal moments that are too large, or that the real one lacks, and can choose the wrong order."], "values": {"filled_shells": {"Zr 4d": {"electrons_per_atom": 3.4, "centre_eV": -2.17, "lower_mark_eV": -4.8, "upper_mark_eV": -0.4}, "Co 3d": {"electrons_per_atom": 7.9, "centre_eV": -2.1, "lower_mark_eV": -3.2, "upper_mark_eV": -0.9}, "Zn 3d": {"electrons_per_atom": 9.9, "centre_eV": -7.27, "lower_mark_eV": -7.5, "upper_mark_eV": -7.0}}, "states_at_the_fermi_level_per_eV_per_atom": 0.69, "mean_states_per_eV_per_atom_in_ranges_from_the_fermi_level": {"−1.5 to 0 eV": 0.76, "−0.3 to 0 eV": 0.59, "0 to 0.3 eV": 0.71, "0 to 1.5 eV": 0.64}, "shares_at_the_fermi_level_percent": {"Zr 4d": 53, "Co 3d": 16, "Zn 3d": 1, "the rest": 31}, "states_at_the_fermi_level_per_eV_per_atom_of_its_element": {"Zr 4d": 0.97, "Co 3d": 0.44, "Zn 3d": 0.015}}, "structure": {"cell": {"a": 6.856, "c": 3.269}, "sites": [["Zr", "3f", 0.4197, 0, 0], ["Co", "2d", "1/3", "2/3", 0.5], ["Zn", "3g", 0.7713, 0, 0.5]], "relaxed_in": "r²SCAN", "starting_structure": "a calculated one from the Alexandria database"}, "ground_state": {"method": "r²SCAN", "program": "our DFT code", "energy_above_hull_meV_per_atom": 63, "magnetic_order": "antiferromagnetic"}, "notes_on_the_results": {"notes": ["Within 1.5 eV of the Fermi level the density of states, per eV and atom and averaged over about 0.1 eV, is highest (1.31) at the lower end of that range. Within 1.5 eV of the Fermi level it is lowest (0.35) at +1.30 eV."]}, "run_times": {"this_property": ["Our DFT code, r²SCAN single point with density of states, 2 runs (8 atoms, 396 k-points, 2,420-point k-mesh for the density of states, spin-polarised): 76 s to 1.9 min each on 16 vCPUs (AMD EPYC)."]}}